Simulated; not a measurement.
{"property": "charge levels of a point defect", "host": "3C-SiC", "formula": "SiC", "space_group": "F-43m", "defect": "Ge on a site of Si", "symbol": "Ge_Si", "method": "The defects' values and the gaps are calculated by DFT, and not measured. The main ones are the hybrid HSE06's, with r²SCAN's beside them where those were obtained. The program is the DFT code, a plane-wave PAW code, at 420 eV, with one mean-value k-point in each supercell. In every functional the cell is held at r²SCAN's lattice, and the host's sites and the distances between them are r²SCAN's. At each charge r²SCAN relaxed many starts in the small cell (sites, bonds made or broken, spins and random moves), and the best of those in the main cell. HSE06 then relaxed the best few at the charges that might be stable, with further starts where a carrier might settle on one atom. In the main cell the lowest states' energies add r²SCAN's change from that k-point to a 2×2×2 mesh. Charged cells have Kumagai and Oba's correction (Phys. Rev. B 89, 195205), by our own code, with the static permittivity. Band edges are the perfect crystal's in the same functional, a hybrid's from a coarse mesh plus r²SCAN's change to a fine one, and they aren't shifted to the measured gap. As a check of the size, r²SCAN's lowest structures were relaxed again in the large cell. There is no spin–orbit coupling, dispersion term or vibrational energy. Each run's spin is collinear and fixed. Open shells with no net spin were tried only on dangling bonds in a covalent crystal, or where some moments had turned over by themselves. Holes on separate anions were mostly tried only with parallel spins, so their net spin is undecided.", "known_error": "Against 60 measured levels of pairs, most of them in Si and none a deep one in an oxide, this method's HSE06 missed by 0.09 eV on average and by at most 0.42, so close levels or spins may be in the wrong order, and 14 of the 60 came out metastable or at or beyond a band's edge. Against 18 measured binding energies HSE06 missed by 0.21 eV on average and by at most 0.74, nearly always binding too strongly. Other functionals' values weren't checked against measurements. Levels in wide-gap oxides and nitrides are probably less sure, since they move with the share of exact exchange. The large cell moved about 95% of r²SCAN's levels and bindings by 0.09 eV or less, though it tends to move a layered host's further. Searching 61 defects again, with three times the random moves, found a lower state in HSE06 for 5 of them, by 0.2 to 0.5 eV, and at 7 of 183 stable charges.", "definitions": "Each charge has the lowest sites, shape and spin that were found for it, so a level may join states on unlike sites. Levels are thermodynamic. Stable charges, structures and unlabelled values are HSE06's. A level at or just beyond an edge is of a localised state, and may lie inside the real gap, above all where HSE06's is too narrow. Another functional's values are for the same charges, from its own valence band, and may lie outside its own gap. They're left out where no such state was obtained in it, or its lowest isn't counted. A state isn't counted if a carrier has over 30% of its weight spread on the far half of the atoms, so shallow, hydrogen-like levels are missing, and such a donor or acceptor shows as charged across the gap. Nor is one in which the host breaks down at an extreme charge, by joining its anions with more holes than the parts bring or by further atoms leaving their sites, though most that have a milder charge's shape do count, as do most pairs with v_O at +2. Such states weren't searched in full. A state's energy is its cell's less the perfect cell's, with its electrons exchanged at the valence band's top and no reservoir for its atoms. Its nearest atoms are in Å from its middle. An atom's moment is the spin in its share of the cell, which can be a neighbour's dangling bond's. A small v is a vacancy.", "notes_with_values_in_HSE06_unless_they_name_another_method": [], "band_gap_eV": {"HSE06": 2.23, "r2SCAN": 1.71}, "stable_charges_in_HSE06": [0], "charge_transition_levels": [], "states": [{"method": "HSE06, with r²SCAN's change to the finer mesh in its energy", "charge": 0, "stable_for_fermi_levels_eV": [0.0, 2.23], "net_spin_μB": 0, "structure": "One Ge lies on a 4-fold site of Si, with 4 C at 1.95 to 1.96 Å.", "energy_eV": {"HSE06": -3658.194}, "of_which_Kumagai_Oba_correction_eV": 0, "nearest_atoms": ["Ge 0.00 0.00 0.00", "C 1.13 1.13 1.13", "C -1.13 1.13 -1.13", "C 1.13 -1.13 -1.13", "C -1.13 -1.13 1.13"]}], "search": {"charges_tried": [-2, -1, 0, 1, 2], "r2SCAN_relaxations_in_the_small_cell": 199, "r2SCAN_relaxations_in_the_main_cell": 5, "HSE06_relaxations": 1}, "host_crystal": {"lattice": "relaxed in r²SCAN", "primitive_cell_Å": ["2.1781 -2.1781 0.0000", "-2.1781 0.0000 -2.1781", "2.1781 2.1781 0.0000"], "atoms_Å": ["Si 0.0000 0.0000 0.0000", "C 1.0891 -1.0891 -1.0891"], "static_permittivity_in_r2SCAN_xx_yy_zz": [9.8, 9.8, 9.8], "supercells": {"small": {"atoms": 90, "nearest_image_Å": 10.2}, "main": {"atoms": 216, "nearest_image_Å": 13.1, "matrix": [[-3, 0, 3], [-3, 0, -3], [-3, -6, -3]], "k_point": [0.23, -0.23, -0.25]}, "large": {"atoms": 512, "nearest_image_Å": 17.4}}}, "run_times": ["search of many r²SCAN relaxations, four at a time, in the small cell, 5 runs (90 atoms): 262 to 581 s each on 16 vCPUs (AMD EPYC).", "r²SCAN relaxation, in the main cell, 6 runs: 43 to 127 s each on 8 vCPUs (AMD EPYC).", "HSE06 band edges, in the primitive cell (2 atoms): 6 s on 32 vCPUs (AMD EPYC).", "r²SCAN band edges, in the primitive cell, 2 runs (2 atoms): 4 to 17 s each on 32 vCPUs (AMD EPYC).", "HSE06 relaxation, in the main cell, 2 runs: 5 to 6 s each on one H100.", "r²SCAN single point, in the main cell on 2×2×2 k-points, 3 runs: 56 to 61 s each on 16 vCPUs (AMD EPYC, Intel Xeon).", "r²SCAN single point, in the main cell: 38 s on 8 vCPUs (AMD EPYC).", "r²SCAN relaxation, in the large cell, 2 runs: 6 s each on one H100."]}